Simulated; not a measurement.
{"formula": "As2Te3", "space_group": "C2/m", "property": "the elastic constants, and the bulk, shear and Young's moduli, in a hybrid", "method": {"name": "small strains in a hybrid, starting from the crystal as relaxed in PBE0", "program": "dft", "run_in": "PBE0", "as_run": ["The DFT code strained the relaxed crystal in PBE0. Its stresses are corrected for a coarse k-mesh by runs of r²SCAN."], "by_quantity": ["bulk modulus: PBE0, Hill's mean"], "in_general": "The crystal is strained slightly along each independent direction, in the hybrid that relaxed it and its own magnetic order. Each cell's atoms are relaxed on a coarse k-mesh, and r²SCAN's change of stress on a fine one corrects for that, except in a magnetic or correlated insulator, or where a strain nearly closes r²SCAN's gap. The moduli are Hill's means at 0 K. The DFT code relaxes the crystal and each strained cell's atoms, and gives the stresses. Our own scripts combine them and fit the constants."}, "notes": ["The DFT code strained the relaxed crystal in PBE0. Its stresses are corrected for a coarse k-mesh by runs of r²SCAN."], "caution": "Some of these results are doubtful; see the notes after them.", "structure": {"cell": {"a": 15.03, "b": 3.994, "c": 10.173, "beta": 93.89}, "sites": [["As", "4i", 0.1196, 0, 0.4295], ["As", "4i", 0.2915, 0, 0.8595], ["Te", "4i", 0.1334, 0, 0.9722], ["Te", "4i", 0.2758, 0, 0.3314], ["Te", "4i", 0.46, 0, 0.7133]], "relaxed_in": "PBE0", "starting_structure": "a measured one from the Crystallography Open Database"}, "values": {"bulk_modulus_in_GPa": 15, "shear_modulus_in_GPa": 12, "Young's_modulus_in_GPa": 29}, "notes_on_the_results": {"notes": ["Elastic constants in GPa (atoms relaxed under strains of about 1%, x along a and y in the plane of a and b): C₁₁ = 16.8, C₁₂ = 3.8, C₁₃ = 2.0, C₂₂ = 85.8, C₂₃ = 16.3, C₃₃ = 30.0, C₄₄ = 26.2, C₅₅ = 7.4, C₆₆ = 6.6, C₁₅ = −2.2, C₂₅ = 4.0, C₃₅ = −2.7, C₄₆ = 2.3.", "A polycrystal, by Hill's mean: bulk modulus 15.3 GPa, shear modulus 12.5 GPa, Young's modulus 29.4 GPa, Poisson's ratio 0.18. The crystal is so anisotropic that the mean is only a rough guide, since Reuss's and Voigt's bounds put the bulk modulus between 10.9 and 19.7 GPa and the shear modulus between 9.6 and 15.4 GPa.", "Held at PBE0's lattice and not its own, and with its atoms relaxed, r²SCAN gives a bulk modulus of 19.8 GPa and a shear modulus of 13.5 GPa."]}, "run_times": {"this_calculation": ["r²SCAN relaxation in a fixed cell for the elastic constants, 9 runs (10 atoms, 180 k-points): from 24 s (7 steps) to 2.1 min (8 steps) on 16 vCPUs, summing to 8.6 min.", "PBE0 relaxation in a fixed cell for the elastic constants, 8 runs (10 atoms, 36 k-points): from 36 s (5 steps) to 3.3 min (6 steps) on 16 vCPUs, summing to 13 min.", "r²SCAN single point for the elastic constants, 12 runs (10 atoms): from 9 s (36 k-points) to 27 s (180 k-points) on 4 vCPUs (AMD EPYC), summing to 3.1 min.", "r²SCAN single point for the elastic constants, 4 runs (10 atoms, 180 k-points): 9 to 16 s each on 16 vCPUs, summing to 53 s.", "Together these used 6.1 vCPU-hours."]}}